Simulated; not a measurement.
{"formula": "Sc3Zn", "space_group": "P6_3/mmc", "property": "relaxed structure and formation energy", "method": {"name": "r²SCAN", "program": "dft", "known_error": "On alloys and other crystals with few anions or none in our tests, it missed measured formation enthalpies by 0.05 eV per atom and volumes by 1.5% on average. Its competing phases and elements may have used any of our builds. Put on one zero, their energies agreed within 0.13 meV per atom in nine of ten, but about one magnetic run in fifty ended in another state."}, "notes": ["A learned potential took the relaxation's first steps, and DFT finished it. No distortion of lower symmetry was looked for, except any that an order of spins or orbitals brings, so the crystal may be unstable against one.", "The hull is built from a list of measured and predicted phases of these elements, in the same method. Most of those were relaxed by a learned potential and then loosely by DFT, which in a few left the potential's cell as it was.", "In our tests the cohesive energies of 22 transition metals missed by 0.4 eV per atom on average, and a compound carries its elements' errors in proportion.", "The states at the Fermi level are averaged over about 0.1 eV.", "The formation energy is relative to hcp Sc (ferromagnetic in r²SCAN, unlike the real metal; the moments lower that metal by about 40 meV per Sc atom) and hcp Zn."], "caution": "Some of these results are doubtful; see the notes after them.", "structure": {"cell": {"a": 6.223, "c": 5.066}, "sites": [["Sc", "6h", 0.8283, 0.6566, 0.25], ["Zn", "2c", "1/3", "2/3", 0.25]], "relaxed_in": "r²SCAN", "before_relaxation": {"source": "a calculated one from the Alexandria database", "space_group": "P6_3/mmc", "cell": {"a": 6.261, "c": 5.011}, "sites": [["Sc", "6h", 0.8284, 0.6568, 0.25], ["Zn", "2c", "1/3", "2/3", 0.25]]}}, "values": {"formation_energy_eV_per_atom": -0.137, "energy_above_hull_meV_per_atom": 85, "cohesive_energy_eV_per_atom": 3.53, "band_gap_eV": 0.0, "states_at_fermi_level_per_eV_per_atom": 0.78, "unenhanced_sommerfeld_coefficient_mJ_per_K2_per_mol_of_atoms": 1.83, "density_g_per_cm3": 3.91, "volume_Å3_per_atom": 21.24, "magnetic_order": "antiferromagnetic", "kind_of_order_is_decided_in_this_method": false, "net_moment_μB_per_formula_unit": 0.0, "dimensions_of_bonding": 3, "is_polar": false, "nearest_neighbours_Å": {"Sc–Sc": 3.02, "Sc–Zn": 3.07}, "neighbours": {"Sc": "8 Sc (2 at 3.02, 4 at 3.14 and 2 at 3.21 Å) and 4 Zn (2 at 3.07 and 2 at 3.11 Å) [anticuboctahedron]", "Zn": "12 Sc (6 at 3.07 and 6 at 3.11 Å) [anticuboctahedron]"}, "lowest_mixture_of_other_formulas": [{"formula": "Sc2Zn", "space_group": "Pnma", "share_of_atoms": 0.75, "formation_energy_eV_per_atom": -0.295, "structure_is_from": "OQMD"}, {"formula": "Sc", "share_of_atoms": 0.25}], "energy_above_that_mixture_meV_per_atom": 85}, "notes_on_the_results": {"notes": ["Learned potentials relaxed some other structures of this formula and put them higher, and DFT didn't calculate them, so one may still be lower. The nearest is in space group Pm-3m, and is estimated to lie about 35 meV per atom higher.", "The relaxed crystal is itself among the listed phases, one built by analogy with a form of Sc₃Hg.", "The magnetic order is undecided, since the lowest states are too close to rank with confidence. DFT often gives a metal weak moments that the real one lacks, so this one's may not be real."]}, "run_times": {"relaxation_and_ground_state": ["The learned potential PET-MAD, first guess at the structure, which DFT may not use (8 atoms): 13 s on 4 vCPUs (Intel Xeon).", "r²SCAN single point, 6 runs (8 atoms): from 9 s (392 k-points, light settings) to 73 s (640 k-points, spin-polarised) on 4 vCPUs (Intel Xeon), summing to 3.6 min.", "r²SCAN single point, 12 runs (spin-polarised): from 13 s (8 atoms, 392 k-points, light settings) to 46 s (16 atoms, 320 k-points) on 16 vCPUs (Intel Xeon), summing to 4.9 min.", "r²SCAN relaxation, 2 runs (spin-polarised): 16 s (8 atoms, 288 k-points, 5 steps) and 54 s (16 atoms, 320 k-points, 4 steps) on 16 vCPUs (Intel Xeon).", "r²SCAN single point with band energies (16 atoms, 320 k-points, bands at 150 k-points, spin-polarised): 97 s on 16 vCPUs (Intel Xeon).", "Together these used 2.3 vCPU-hours."]}}